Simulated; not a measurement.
{"subject": "Diffusion of one Co adatom on Al(111) under 3% of biaxial tension", "series": ["Adatoms on Al(111) under 3% of biaxial tension, in which the adatom changes", "Co adatoms on Al(111), under strain, in which the biaxial strain changes"], "substrate": "The cell has Al₆₄ and one adatom, in 11.62 × 11.62 Å at 60°, and is 22.4 Å high. It was cut from the fcc crystal (a = 3.990 Å in r²SCAN+rVV10), with close-packed rows along x, and its lowest 32 atoms are held. The clean slab was relaxed in each semilocal method, also from one random shake, which found nothing lower by over 0.02 eV. No other reconstruction was tried, whatever the real face does.", "method": {"r²SCAN+rVV10": "Plane-wave PAW in the DFT code, with a cutoff of 510 eV (the middle of a smooth one), 3 × 3 k-points centred on Γ, Gaussian smearing of 0.15 eV extrapolated to zero, and a dipole correction. Spin is collinear, with a free moment. Each site and saddle is converged to 0.03 eV/Å on DFT's own forces, and each saddle's DFT curvature along its path is negative or nearly zero, unless a doubt says otherwise. Forces had an SCF tolerance of 1e-6 eV an atom, which is looser than the default. Each energy had the default, and the program's search for lower electronic states. Its search took in a site that another search had found, and that proved lower in this method.", "PBEsol": "Converged in the same way at its own lattice constant (+0.6%), with a cutoff of 420 eV. r²SCAN+rVV10's points didn't give its barriers, so it had a search of its own, from those paths.", "RPBE": "Converged in the same way at its own lattice constant (+1.9%), with a cutoff of 420 eV. r²SCAN+rVV10's points didn't give its barriers, so it had a search of its own, from those paths.", "search": "The learned potential PET-OMat-S v1.0.0, corrected to this case's 33 r²SCAN+rVV10 points, proposed the structures. From 6 unlike places it found 3 sites and traced 5 paths between sites. Exchange with the surface's atoms isn't covered. Every energy here is DFT's, but which sites a saddle joins, and the stability of each point in other directions, rest on that corrected potential.", "left_out": "The energies have no zero-point or thermal part, and no spin–orbit coupling. The cell is neutral, and the surface has no defects but those named."}, "known_errors": ["No measurement on a strained, capped, alloyed or partly covered metal was compared. Against 87 measured barriers on flat faces, mostly of metals, r²SCAN+rVV10's median error is 26% (0.08 eV), more often too high than too low, which misses our mark of 20%. Between cases that share an adatom or a substrate and differ by over 0.1 eV, it has the right order in 169 of 186 pairs, with a mean error of 47% of the mean difference. The measurements have errors too, and those of different laboratories sometimes differ severalfold. On the 67 that all three have, the median errors are 25% in r²SCAN+rVV10, 26% in PBEsol and 19% in RPBE.", "Against 26 measured adsorption energies of metal atoms, nearly all on metals, r²SCAN+rVV10's median error is 26% (0.53 eV; always guessing the measured median gives 15%), and it binds too strongly in 21. That misses our mark of 10%.", "A harder search from other starts, begun on another potential, was made for 24 random cases of this sort. It changed none of 31 barriers by over 0.03 eV, and 2 more had a value in only one of the searches. Rearranged structures are only met by chance, and it met one over 0.1 eV below the usual search's lowest in 1 of those cases. In one its lowest site was 1.6 eV (20%) higher.", "In 15 random cases on flat metals, two more layers with a finer k-mesh and more vacuum changed barriers by a mean of 0.01 eV (2% of their mean size) and at most 0.03 eV, and adsorption energies by a mean of 0.04 eV (1% or less of their mean size) and at most 0.14 eV. In 1 case the larger cell gave no barrier. In one more the two cells' lowest sites were unlike structures, 2.8 eV apart.", "In 11 random cases on flat metals, a wider cell changed barriers by a mean of 0.01 eV (3% of their mean size) and at most 0.07 eV, and adsorption energies by a mean of 0.04 eV (1% of their mean size) and at most 0.11 eV. In one more the two cells' lowest sites were unlike structures, 1.1 eV apart."], "meanings": "An adsorption energy is from the clean slab and the free atom, and is negative where the atom binds. A barrier for hopping is the highest saddle on the lowest route that was found from the adatom's lowest site to a copy of it, less that site's energy. A structure counts as rearranged, and not as a site, if an atom of the slab has left its place, or if the adatom lies over 2 Å below where it would touch the slab from above (by covalent radii). In an exchange the adatom takes a surface atom's place, and that atom becomes the adatom. Its barrier also counts from the lowest site.", "doubts": ["Some of these results are doubtful; see the notes after them."], "energies_eV": {"barrier for hopping, in the easiest direction": {"r²SCAN+rVV10": 0.311, "PBEsol": 0.615, "RPBE": 0.499}, "barrier for exchange with a surface atom": {"PBEsol": 0.0, "RPBE": 0.0}, "adsorption energy": {"r²SCAN+rVV10": -3.436, "PBEsol": -4.871, "RPBE": -3.619}, "adsorption energy in the rearranged structure": {"r²SCAN+rVV10": -4.996}}, "agreement_between_methods": ["The barrier for hopping spans 0.304 eV among these 3 methods, or 64% of their mean size.", "The adsorption energy spans 1.435 eV among these 3 methods, or 36% of their mean size.", "Of the easiest hop and exchange, exchange is lower in PBEsol and RPBE.", "They agree on the sign of each energy that more than one of them gives."], "rates_per_second": {"about": "At 25, 100, 250 and 400 °C, for crossing one copy of that saddle from the site that its barrier counts from, by transition-state theory with no tunnelling or recrossing. The prefactors haven't been checked against measurements, and an error of 0.1 eV in a barrier changes a rate 49-fold at 25 °C and 5.6-fold at 400 °C.", "hopping, in the easiest direction": {"prefactor": "6.2e12, 7.8e12, 1.1e13, 1.4e13 (assumed to be kT/h, so these rates may be tenfold off or more)", "r²SCAN+rVV10": "3.4e7, 4.9e8, 1.1e10, 6.6e10", "PBEsol": "2.5e2, 3.8e4, 1.3e7, 3.5e8", "RPBE": "2.3e4, 1.4e6, 1.7e8, 2.6e9", "fastest_over_slowest": "1.4e5, 1.3e4, 8.5e2, 1.9e2"}, "exchange with a surface atom": {"prefactor": "6.2e12, 7.8e12, 1.1e13, 1.4e13 (assumed to be kT/h, so these rates may be tenfold off or more)", "note": "The barrier is under 3 kT from 25 °C in PBEsol and RPBE. The motion is then no longer by separate hops, and the rate is only a scale.", "PBEsol": "6.2e12, 7.8e12, 1.1e13, 1.4e13", "RPBE": "6.2e12, 7.8e12, 1.1e13, 1.4e13", "fastest_over_slowest": "1, 1, 1, 1"}}, "routes_in_r²SCAN+rVV10": {"barrier for hopping, in the easiest direction": "Routes of this height span the whole plane. On the corrected potential one of them has 4 moves, of 0.9, 1.7, 0.9 and 0.4 Å, and advances by (-2.9, 0.0) Å."}, "sites_and_saddles_in_r²SCAN+rVV10": {"lowest site": {"place": "0.2 Å from an hcp hollow (above an atom of the second layer)", "nearest_neighbours_A": "2 Al at 2.22, 1 Al at 2.29, 1 Al at 2.48", "height_over_the_clean_slab's_outermost_atom_A": 0.67, "most_displaced_atom_of_the_slab": "Al, by 0.57 Å", "adatom's_Hirshfeld_moment_muB": 0.73, "cell's_moment_muB": 0.57, "change_in_the_work_function_eV": 0.05, "atoms_around_the_adatom_A": "Co 0.00 0.00 0.00; Al -1.66 1.34 -0.61; Al 0.33 -2.11 -0.61; Al 1.93 1.11 -0.54; Al 0.15 0.09 -2.47; Al -2.29 -1.32 -0.56; Al 0.22 3.49 -0.65; Al 3.13 -1.56 -0.65; Al -2.71 0.14 -2.93; Al -1.23 -2.42 -2.93; Al -1.24 2.67 -2.95; Al 1.69 -2.41 -2.95"}, "saddle of the hop": {"energy_over_the_lowest_site_eV": 0.311, "place": "an fcc hollow (above no atom of the second layer)", "nearest_neighbours_A": "1 Al at 2.39, 2 Al at 2.42", "height_over_the_clean_slab's_outermost_atom_A": 1.66, "most_displaced_atom_of_the_slab": "Al, by 0.20 Å", "adatom's_Bader_charge_e": -1.16, "adatom's_Hirshfeld_moment_muB": 1.99, "cell's_moment_muB": 2.12, "change_in_the_work_function_eV": -0.1, "adatom's_rough_share_of_the_motion_along_the_path": 0.43, "atoms_around_the_adatom_A": "Co 0.00 0.00 0.00; Al 0.00 1.76 -1.63; Al -1.50 -1.03 -1.59; Al 1.51 -1.03 -1.59; Al -2.87 1.53 -1.62; Al 2.87 1.53 -1.62; Al 0.00 -3.51 -1.66; Al -1.43 0.72 -3.87; Al 1.44 0.72 -3.87"}, "other site 1": {"energy_over_the_lowest_site_eV": 0.117, "place": "a bridge", "nearest_neighbours_A": "2 Al at 2.32, 1 Al at 2.51, 1 Al at 2.74", "height_over_the_clean_slab's_outermost_atom_A": 1.45, "most_displaced_atom_of_the_slab": "Al, by 0.34 Å", "adatom's_Bader_charge_e": -1.46, "adatom's_Hirshfeld_moment_muB": 1.86, "cell's_moment_muB": 2.17, "change_in_the_work_function_eV": -0.04, "atoms_around_the_adatom_A": "Co 0.00 0.00 0.00; Al -1.06 1.45 -1.46; Al 0.73 -1.65 -1.46; Al 1.86 1.08 -1.29; Al -2.09 -1.21 -1.28; Al 0.54 0.31 -3.65; Al 0.58 3.80 -1.47; Al 3.58 -1.40 -1.47"}, "other site 2": {"energy_over_the_lowest_site_eV": 0.17, "place": "an hcp hollow (above an atom of the second layer)", "nearest_neighbours_A": "1 Al at 2.38, 2 Al at 2.39", "height_over_the_clean_slab's_outermost_atom_A": 1.57, "most_displaced_atom_of_the_slab": "Al, by 0.16 Å", "adatom's_Bader_charge_e": -1.27, "adatom's_Hirshfeld_moment_muB": 1.99, "cell's_moment_muB": 2.22, "change_in_the_work_function_eV": -0.08, "atoms_around_the_adatom_A": "Co 0.00 0.00 0.00; Al 1.57 0.91 -1.54; Al -0.03 -1.83 -1.53; Al -1.60 0.90 -1.53; Al 2.88 -1.68 -1.54; Al -0.02 3.34 -1.54; Al -2.94 -1.69 -1.55; Al -0.02 -0.01 -3.77"}, "rearranged structure": {"energy_over_the_lowest_site_eV": -1.559, "place": "beneath the surface", "nearest_neighbours_A": "1 Al at 2.33, 2 Al at 2.35, 2 Al at 2.37, 3 Al at 2.63", "height_over_the_clean_slab's_outermost_atom_A": -0.52, "most_displaced_atom_of_the_slab": "Al, by 1.37 Å, with its neighbours 1 Co at 2.33, 2 Al at 2.62 Å", "adatom's_Bader_charge_e": -3.83, "adatom's_Hirshfeld_moment_muB": 0.0, "change_in_the_work_function_eV": 0.02, "atoms_around_the_adatom_A": "Co 0.00 0.00 0.00; Al 1.50 -0.87 1.56; Al 0.69 1.32 -1.82; Al -0.79 -1.26 -1.82; Al -2.28 -0.38 0.52; Al -0.81 2.17 0.52; Al 1.98 1.66 0.49; Al -0.45 -2.54 0.49; Al 1.96 -1.13 -1.34; Al -2.16 1.25 -1.72; Al 3.93 -0.50 0.65; Al 2.40 -3.15 0.65; Al -0.73 0.42 -3.95"}}, "in_the_other_searches": {"PBEsol": {"lowest site": {"place": "0.3 Å from an hcp hollow (above an atom of the second layer)", "nearest_neighbours_A": "2 Al at 2.22, 1 Al at 2.30, 1 Al at 2.38, 1 Al at 2.61", "size_of_the_adatom's_moment_muB": 0.0}, "saddle of the easiest hop": {"place": "an fcc hollow (above no atom of the second layer)", "nearest_neighbours_A": "2 Al at 2.25, 1 Al at 2.27", "size_of_the_adatom's_moment_muB": 0.0}}, "RPBE": {"lowest site": {"place": "0.2 Å from an hcp hollow (above an atom of the second layer)", "nearest_neighbours_A": "2 Al at 2.26, 1 Al at 2.34, 1 Al at 2.43, 1 Al at 2.68", "size_of_the_adatom's_moment_muB": 0.0}, "saddle of the easiest hop": {"place": "an fcc hollow (above no atom of the second layer)", "nearest_neighbours_A": "2 Al at 2.29, 1 Al at 2.33", "size_of_the_adatom's_moment_muB": 0.39}}}, "clean_surface": {"work_function_eV": {"r²SCAN+rVV10": 4.02, "PBEsol": 3.98, "RPBE": 3.85}}, "free_atom": {"moment_muB": {"r²SCAN+rVV10": 3.0, "PBEsol": 3.0, "RPBE": 3.0}}, "notes_on_the_results": {"doubts": ["The search met a structure in which the atom has gone beneath the surface, or displaced or reacted with its atoms, and which is 1.56 eV lower in r²SCAN+rVV10, 1.44 eV lower in PBEsol and 1.23 eV lower in RPBE. So any barriers are those of a metastable adatom, and the barrier to that structure, which wasn't calculated, may be lower.", "At the lowest site the atom lies at least partly within the top layer, so it is no ordinary adatom, and a hop's barrier includes its climb out."]}, "run_times": ["r²SCAN+rVV10 relaxation of a bulk metal in the DFT code (1 atoms): 7 s on 8 vCPUs (AMD EPYC).", "r²SCAN+rVV10 relaxation of a clean slab (64 atoms): 92 s on 16 vCPUs (AMD EPYC).", "search for sites and paths on the learned potential PET-OMat-S v1.0.0 (65 atoms): 204 s on 8 vCPUs (AMD EPYC).", "r²SCAN+rVV10 single points that steer the search in the DFT code, 4 runs (65 atoms): 10 to 17 s each on one H100.", "search for sites and paths on the learned potential PET-OMat-S v1.0.0, corrected to the DFT points so far, 19 runs (65 atoms): 97 to 328 s each on 8 vCPUs (AMD EPYC, Intel Xeon).", "r²SCAN+rVV10 points that settle a minimum, and its search for lower states, in the DFT code, 4 runs (65 atoms): 28 to 40 s each on one H100.", "r²SCAN+rVV10 points that settle a saddle, and its search for lower states, in the DFT code, 3 runs (65 atoms): 34 to 64 s each on one H100.", "r²SCAN+rVV10 single point of a clean slab, with the search for lower states, in the DFT code (64 atoms): 17 s on one H100.", "r²SCAN+rVV10 states of a free atom in the DFT code (1 atoms): 152 s on 8 vCPUs (AMD EPYC).", "PBEsol relaxation of a bulk metal in the DFT code (1 atoms): 5 s on 8 vCPUs (AMD EPYC).", "PBEsol relaxation of a clean slab, 2 runs (64 atoms): 7 to 57 s each on 16 vCPUs (AMD EPYC).", "PBEsol single point of a clean slab, with the search for lower states, in the DFT code (64 atoms): 96 s on 16 vCPUs (Intel Xeon 6975P-C).", "PBEsol states of a free atom in the DFT code (1 atoms): 26 s on 8 vCPUs (AMD EPYC).", "PBEsol points that settle a minimum, and its search for lower states, in the DFT code, 5 runs (65 atoms): 19 to 42 s each on one H100.", "PBEsol points that settle a saddle, and its search for lower states, in the DFT code, 5 runs (65 atoms): 33 to 66 s each on one H100.", "PBEsol single points that steer the search in the DFT code, 2 runs (65 atoms): 12 to 16 s each on one H100.", "RPBE relaxation of a bulk metal in the DFT code (1 atoms): 6 s on 8 vCPUs (AMD EPYC).", "RPBE relaxation of a clean slab, 2 runs (64 atoms): 11 to 60 s each on 16 vCPUs (AMD EPYC, Intel Xeon).", "RPBE single point of a clean slab, with the search for lower states, in the DFT code (64 atoms): 108 s on 16 vCPUs (AMD EPYC 9755).", "RPBE states of a free atom in the DFT code (1 atoms): 30 s on 8 vCPUs (AMD EPYC).", "RPBE points that settle a minimum, and its search for lower states, in the DFT code, 7 runs (65 atoms): 21 to 54 s each on one H100.", "RPBE points that settle a saddle, and its search for lower states, in the DFT code, 4 runs (65 atoms): 24 to 35 s each on one H100.", "RPBE single points that steer the search in the DFT code, 3 runs (65 atoms): 10 to 19 s each on one H100."]}